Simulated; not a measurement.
{"formula": "ZnP4", "space_group": "P2_1/c", "property": "spin–orbit splittings at the band edges", "method": {"name": "r²SCAN with spin–orbit coupling", "program": "dft", "known_error": "In our tests on 11 semiconductors with no atom heavier than tellurium, r²SCAN's split-off energies were typically 5% under the measured ones (in Carrier and Wei, arXiv:cond-mat/0403409), while its gaps are usually too narrow, and its spin splittings have had only one test against measurement (Sakano et al., arXiv:1205.3005)."}, "notes": ["The bands, and so the gap, were made self-consistent with spin–orbit coupling, with no atom moved.", "The crystal has an inversion, which with time reversal keeps every level twofold, so no band's spins are split.", "Coordinates of k are in the reciprocal axes of the conventional cell."], "caution": "The crystal's structure or ground state is in some doubt; see the notes after the results.", "structure": {"cell": {"a": 5.027, "b": 5.023, "c": 7.404, "beta": 100.59}, "sites": [["Zn", "2a", 0, 0, 0], ["P", "4e", 0.2398, 0.2088, 0.7466], ["P", "4e", 0.3947, 0.6141, 0.0965]], "relaxed_in": "r²SCAN", "starting_structure": "a calculated one from the Alexandria database"}, "values": {"r²SCAN_gap_without_the_coupling_eV": 0.29, "r²SCAN_gap_with_the_coupling_eV": 0.29, "valence_top_at": "Γ", "conduction_bottom_at": "near k = (0.1, 0, −0.19)", "valence_spin_splitting_meV": 0, "valence_spin_splitting_coefficient_α_eV_Å": 0, "conduction_spin_splitting_meV": 0, "conduction_spin_splitting_coefficient_α_eV_Å": 0}, "ground_state": {"method": "r²SCAN", "program": "dft", "energy_above_hull_meV_per_atom": 57, "magnetic_order": "none"}, "notes_on_the_results": {"notes": ["Without the coupling, neither edge is a threefold level that lies clear of the other bands, so no split-off energy is given.", "The remaining notes are on the crystal's structure and ground state.", "In r²SCAN, a gap as narrow as this crystal's is often half the real one, or less."]}, "run_times": {"this_property": ["r²SCAN+SOC single point with band energies (10 atoms, 90 k-points, with a search for the band edges over many further k-points): 7 s on 16 vCPUs (AMD EPYC)."]}}